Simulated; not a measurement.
{"formula": "Sr5(BO3)3Br", "space_group": "C222_1", "property": "Raman spectrum", "method": {"name": "harmonic modes at Γ, from force constants, Born charges and Raman tensors by perturbation theory in r²SCAN, with Placzek's formula for a powder's areas at 532 nm and 300 K, off resonance", "program": "The DFT code, with our own scripts for the modes, their symmetries and their areas", "known_error": "In our tests on 40 insulators, half of 110 measured Raman lines were met within 1.4%, and nine in ten within 7%; the line of largest area was the one that is measured strongest in 8 of 10 crystals (whose spectra we took from memory), and no efficiency was set against a measured one."}, "notes": ["Strongest means of largest area. Widths aren't calculated, and a narrow line may stand taller.", "Only a few kinds of bond are examined in naming a mode's motion, so it may also stretch others.", "Stability away from Γ wasn't calculated.", "The remaining notes are on the crystal's structure and ground state.", "The gap in r²SCAN is typically 20 to 30% too narrow, by our tests."], "structure": {"cell": {"a": 10.052, "b": 14.142, "c": 7.584}, "sites": [["Sr", "4a", 0.2423, 0, 0], ["Sr", "4b", 0, 0.3631, 0.25], ["Sr", "4b", 0, 0.6355, 0.25], ["Sr", "8c", 0.1375, 0.1305, 0.4282], ["B", "4a", 0.627, 0, 0], ["B", "8c", 0.1947, 0.2113, 0.0278], ["O", "4a", 0.4887, 0, 0], ["O", "8c", 0.1174, 0.1469, 0.1166], ["O", "8c", 0.1429, 0.2988, 0.986], ["O", "8c", 0.1738, 0.3112, 0.4856], ["O", "8c", 0.1918, 0.498, 0.8399], ["Br", "4b", 0, 0.9378, 0.25]], "relaxed_in": "r²SCAN", "starting_structure": "a calculated one from the Materials Project"}, "values": {"lines_allowed_by_symmetry": 105, "strongest_line_cm-1": 915, "strongest_line_percent_of_area": 19, "strongest_line_efficiency_1e-9_per_cm_per_sr": 16, "total_efficiency_1e-9_per_cm_per_sr": 85, "lines": [{"frequency_cm-1": 57, "symmetry": "B2", "area_percent_of_strongest": "<1", "kinetic_energy_and_motion": "Sr 40%, O 37%, Br 24%"}, {"frequency_cm-1": 64, "symmetry": "B1", "area_percent_of_strongest": 1, "kinetic_energy_and_motion": "Sr 60%, O 24%"}, {"frequency_cm-1": 68, "symmetry": "B3", "area_percent_of_strongest": 7, "kinetic_energy_and_motion": "Sr 63%, Br 24%"}, {"frequency_cm-1": 78, "symmetry": "B1", "area_percent_of_strongest": 3, "kinetic_energy_and_motion": "Sr 72%, O 24%"}, {"frequency_cm-1": 81, "symmetry": "B1", "area_percent_of_strongest": 2, "kinetic_energy_and_motion": "Sr 69%, Br 24%"}, {"frequency_cm-1": 82, "symmetry": "B3", "area_percent_of_strongest": 29, "kinetic_energy_and_motion": "Sr 62%, O 26%"}, {"frequency_cm-1": 84, "symmetry": "A", "area_percent_of_strongest": 6, "kinetic_energy_and_motion": "Br 79%, Sr 19%"}, {"frequency_cm-1": 85, "symmetry": "B2", "area_percent_of_strongest": "<1", "kinetic_energy_and_motion": "Sr 65%, Br 17%, O 16%"}, {"frequency_cm-1": 92, "symmetry": "B1", "area_percent_of_strongest": 2, "kinetic_energy_and_motion": "Sr 89%"}, {"frequency_cm-1": 92, "symmetry": "B2", "area_percent_of_strongest": 6, "kinetic_energy_and_motion": "Sr 55%, Br 22%, O 22%"}, {"frequency_cm-1": 95, "symmetry": "A", "area_percent_of_strongest": 1, "kinetic_energy_and_motion": "Sr 82%"}, {"frequency_cm-1": 95, "symmetry": "B1", "area_percent_of_strongest": 3, "kinetic_energy_and_motion": "Sr 83%"}, {"frequency_cm-1": 98, "symmetry": "B3", "area_percent_of_strongest": 2, "kinetic_energy_and_motion": "Sr 87%"}, {"frequency_cm-1": 102, "symmetry": "A", "area_percent_of_strongest": 11, "kinetic_energy_and_motion": "Sr 86%"}, {"frequency_cm-1": 104, "symmetry": "B3", "area_percent_of_strongest": 1, "kinetic_energy_and_motion": "Br 60%, Sr 32%"}, {"frequency_cm-1": 110, "symmetry": "B3", "area_percent_of_strongest": "<1", "kinetic_energy_and_motion": "Sr 82%"}, {"frequency_cm-1": 110, "symmetry": "B1", "area_percent_of_strongest": "<1", "kinetic_energy_and_motion": "Br 59%, Sr 34%"}, {"frequency_cm-1": 118, "symmetry": "B2", "area_percent_of_strongest": 5, "kinetic_energy_and_motion": "Sr 67%, O 20%"}, {"frequency_cm-1": 123, "symmetry": "A", "area_percent_of_strongest": 1, "kinetic_energy_and_motion": "Sr 78%, O 16%"}, {"frequency_cm-1": 124, "symmetry": "B2", "area_percent_of_strongest": 3, "kinetic_energy_and_motion": "Sr 87%"}, {"frequency_cm-1": 132, "symmetry": "A", "area_percent_of_strongest": 8, "kinetic_energy_and_motion": "Sr 79%"}, {"frequency_cm-1": 133, "symmetry": "B1", "area_percent_of_strongest": "<1", "kinetic_energy_and_motion": "Sr 81%"}, {"frequency_cm-1": 140, "symmetry": "B3", "area_percent_of_strongest": 2, "kinetic_energy_and_motion": "Sr 61%, O 31%"}, {"frequency_cm-1": 141, "symmetry": "B2", "area_percent_of_strongest": 13, "kinetic_energy_and_motion": "Sr 75%, O 18%"}, {"frequency_cm-1": 147, "symmetry": "B1", "area_percent_of_strongest": "<1", "kinetic_energy_and_motion": "Sr 52%, O 28%, Br 17%"}, {"frequency_cm-1": 149, "symmetry": "B2", "area_percent_of_strongest": 18, "kinetic_energy_and_motion": "Sr 67%, O 31%"}, {"frequency_cm-1": 152, "symmetry": "A", "area_percent_of_strongest": 8, "kinetic_energy_and_motion": "Sr 54%, O 39%"}, {"frequency_cm-1": 154, "symmetry": "B3", "area_percent_of_strongest": 1, "kinetic_energy_and_motion": "Sr 68%, O 22%"}, {"frequency_cm-1": 156, "symmetry": "B3", "area_percent_of_strongest": 2, "kinetic_energy_and_motion": "Sr 51%, O 39%"}, {"frequency_cm-1": 158, "symmetry": "B1", "area_percent_of_strongest": 1, "kinetic_energy_and_motion": "O 40%, Sr 34%, Br 21%"}, {"frequency_cm-1": 164, "symmetry": "B1", "area_percent_of_strongest": 2, "kinetic_energy_and_motion": "Sr 55%, O 30%"}, {"frequency_cm-1": 166, "symmetry": "B2", "area_percent_of_strongest": 19, "kinetic_energy_and_motion": "O 71%, Sr 26%; turns BO₃ groups"}, {"frequency_cm-1": 169, "symmetry": "B1", "area_percent_of_strongest": 2, "kinetic_energy_and_motion": "O 54%, Sr 38%"}, {"frequency_cm-1": 170, "symmetry": "B2", "area_percent_of_strongest": 17, "kinetic_energy_and_motion": "Sr 74%, O 25%"}, {"frequency_cm-1": 174, "symmetry": "A", "area_percent_of_strongest": 7, "kinetic_energy_and_motion": "O 57%, Sr 39%"}, {"frequency_cm-1": 176, "symmetry": "B3", "area_percent_of_strongest": 1, "kinetic_energy_and_motion": "O 50%, Br 24%, Sr 21%"}, {"frequency_cm-1": 181, "symmetry": "B3", "area_percent_of_strongest": 23, "kinetic_energy_and_motion": "Sr 57%, O 40%"}, {"frequency_cm-1": 183, "symmetry": "B1", "area_percent_of_strongest": 5, "kinetic_energy_and_motion": "O 76%, Sr 15%"}, {"frequency_cm-1": 184, "symmetry": "A", "area_percent_of_strongest": 8, "kinetic_energy_and_motion": "Sr 77%, O 22%"}, {"frequency_cm-1": 191, "symmetry": "B1", "area_percent_of_strongest": 9, "kinetic_energy_and_motion": "O 64%, Sr 30%"}, {"frequency_cm-1": 193, "symmetry": "B3", "area_percent_of_strongest": 1, "kinetic_energy_and_motion": "O 59%, Sr 23%"}, {"frequency_cm-1": 195, "symmetry": "B2", "area_percent_of_strongest": 2, "kinetic_energy_and_motion": "O 70%, Sr 20%; shifts BO₃ groups"}, {"frequency_cm-1": 200, "symmetry": "A", "area_percent_of_strongest": 5, "kinetic_energy_and_motion": "O 69%, Sr 30%; turns BO₃ groups"}, {"frequency_cm-1": 201, "symmetry": "B3", "area_percent_of_strongest": 1, "kinetic_energy_and_motion": "Sr 40%, O 40%, Br 15%"}, {"frequency_cm-1": 203, "symmetry": "B1", "area_percent_of_strongest": "<1", "kinetic_energy_and_motion": "Sr 44%, O 40%"}, {"frequency_cm-1": 205, "symmetry": "A", "area_percent_of_strongest": 12, "kinetic_energy_and_motion": "O 77%, Sr 17%"}, {"frequency_cm-1": 214, "symmetry": "B2", "area_percent_of_strongest": 3, "kinetic_energy_and_motion": "O 80%, Sr 16%; turns BO₃ groups"}, {"frequency_cm-1": 221, "symmetry": "B1", "area_percent_of_strongest": 2, "kinetic_energy_and_motion": "O 71%, Sr 18%"}, {"frequency_cm-1": 221, "symmetry": "B2", "area_percent_of_strongest": 7, "kinetic_energy_and_motion": "O 85%; turns BO₃ groups"}, {"frequency_cm-1": 221, "symmetry": "A", "area_percent_of_strongest": 9, "kinetic_energy_and_motion": "O 80%; shifts BO₃ groups"}, {"frequency_cm-1": 224, "symmetry": "B1", "area_percent_of_strongest": 2, "kinetic_energy_and_motion": "O 68%, Sr 22%"}, {"frequency_cm-1": 227, "symmetry": "B2", "area_percent_of_strongest": 10, "kinetic_energy_and_motion": "O 83%"}, {"frequency_cm-1": 231, "symmetry": "B3", "area_percent_of_strongest": 1, "kinetic_energy_and_motion": "O 73%"}, {"frequency_cm-1": 234, "symmetry": "B3", "area_percent_of_strongest": 11, "kinetic_energy_and_motion": "O 50%, Sr 41%"}, {"frequency_cm-1": 241, "symmetry": "B1", "area_percent_of_strongest": 4, "kinetic_energy_and_motion": "O 81%; turns BO₃ groups"}, {"frequency_cm-1": 245, "symmetry": "A", "area_percent_of_strongest": 18, "kinetic_energy_and_motion": "O 86%; shifts BO₃ groups"}, {"frequency_cm-1": 245, "symmetry": "B1", "area_percent_of_strongest": 1, "kinetic_energy_and_motion": "O 82%; shifts BO₃ groups"}, {"frequency_cm-1": 252, "symmetry": "B2", "area_percent_of_strongest": 5, "kinetic_energy_and_motion": "O 74%, B 15%; shifts BO₃ groups"}, {"frequency_cm-1": 257, "symmetry": "B3", "area_percent_of_strongest": 1, "kinetic_energy_and_motion": "O 80%"}, {"frequency_cm-1": 259, "symmetry": "B2", "area_percent_of_strongest": "<1", "kinetic_energy_and_motion": "O 75%, B 17%; shifts BO₃ groups"}, {"frequency_cm-1": 259, "symmetry": "A", "area_percent_of_strongest": 3, "kinetic_energy_and_motion": "O 71%, Sr 19%; shifts BO₃ groups"}, {"frequency_cm-1": 260, "symmetry": "B3", "area_percent_of_strongest": "<1", "kinetic_energy_and_motion": "O 80%"}, {"frequency_cm-1": 287, "symmetry": "B1", "area_percent_of_strongest": "<1", "kinetic_energy_and_motion": "O 84%"}, {"frequency_cm-1": 297, "symmetry": "A", "area_percent_of_strongest": "<1", "kinetic_energy_and_motion": "O 94%; turns BO₃ groups"}, {"frequency_cm-1": 301, "symmetry": "B2", "area_percent_of_strongest": 3, "kinetic_energy_and_motion": "O 83%; shifts BO₃ groups"}, {"frequency_cm-1": 314, "symmetry": "A", "area_percent_of_strongest": 45, "kinetic_energy_and_motion": "O 86%; turns BO₃ groups"}, {"frequency_cm-1": 319, "symmetry": "B1", "area_percent_of_strongest": 2, "kinetic_energy_and_motion": "O 82%; turns BO₃ groups"}, {"frequency_cm-1": 334, "symmetry": "B2", "area_percent_of_strongest": 2, "kinetic_energy_and_motion": "O 84%"}, {"frequency_cm-1": 340, "symmetry": "B3", "area_percent_of_strongest": 3, "kinetic_energy_and_motion": "O 82%; turns BO₃ groups"}, {"frequency_cm-1": 577, "symmetry": "A", "area_percent_of_strongest": 7, "kinetic_energy_and_motion": "O 91%; bends BO₃ groups"}, {"frequency_cm-1": 581, "symmetry": "B1", "area_percent_of_strongest": "<1", "kinetic_energy_and_motion": "O 91%; bends BO₃ groups"}, {"frequency_cm-1": 583, "symmetry": "B1", "area_percent_of_strongest": 3, "kinetic_energy_and_motion": "O 90%; bends BO₃ groups"}, {"frequency_cm-1": 584, "symmetry": "B3", "area_percent_of_strongest": "<1", "kinetic_energy_and_motion": "O 90%; bends BO₃ groups"}, {"frequency_cm-1": 585, "symmetry": "B2", "area_percent_of_strongest": "<1", "kinetic_energy_and_motion": "O 91%; bends BO₃ groups"}, {"frequency_cm-1": 593, "symmetry": "B3", "area_percent_of_strongest": "<1", "kinetic_energy_and_motion": "O 91%; bends BO₃ groups"}, {"frequency_cm-1": 595, "symmetry": "B1", "area_percent_of_strongest": 3, "kinetic_energy_and_motion": "O 92%; bends BO₃ groups"}, {"frequency_cm-1": 596, "symmetry": "B2", "area_percent_of_strongest": "<1", "kinetic_energy_and_motion": "O 93%; bends BO₃ groups"}, {"frequency_cm-1": 598, "symmetry": "B3", "area_percent_of_strongest": "<1", "kinetic_energy_and_motion": "O 92%; bends BO₃ groups"}, {"frequency_cm-1": 599, "symmetry": "A", "area_percent_of_strongest": 3, "kinetic_energy_and_motion": "O 91%; bends BO₃ groups"}, {"frequency_cm-1": 602, "symmetry": "B2", "area_percent_of_strongest": "<1", "kinetic_energy_and_motion": "O 93%; bends BO₃ groups"}, {"frequency_cm-1": 605, "symmetry": "A", "area_percent_of_strongest": 2, "kinetic_energy_and_motion": "O 90%; bends BO₃ groups"}, {"frequency_cm-1": 748, "symmetry": "B1", "area_percent_of_strongest": 2, "kinetic_energy_and_motion": "B 79%, O 21%; bends BO₃ groups"}, {"frequency_cm-1": 748, "symmetry": "A", "area_percent_of_strongest": "<1", "kinetic_energy_and_motion": "B 79%, O 21%; bends BO₃ groups"}, {"frequency_cm-1": 756, "symmetry": "B3", "area_percent_of_strongest": "<1", "kinetic_energy_and_motion": "B 78%, O 22%; bends BO₃ groups"}, {"frequency_cm-1": 758, "symmetry": "B2", "area_percent_of_strongest": "<1", "kinetic_energy_and_motion": "B 78%, O 22%; bends BO₃ groups"}, {"frequency_cm-1": 766, "symmetry": "B1", "area_percent_of_strongest": "<1", "kinetic_energy_and_motion": "B 82%, O 17%; bends BO₃ groups"}, {"frequency_cm-1": 767, "symmetry": "B2", "area_percent_of_strongest": "<1", "kinetic_energy_and_motion": "B 82%, O 18%; bends BO₃ groups"}, {"frequency_cm-1": 913, "symmetry": "B3", "area_percent_of_strongest": "<1", "kinetic_energy_and_motion": "O 99%; stretches B–O symmetrically"}, {"frequency_cm-1": 914, "symmetry": "B1", "area_percent_of_strongest": "<1", "kinetic_energy_and_motion": "O 99%; stretches B–O symmetrically"}, {"frequency_cm-1": 915, "symmetry": "A", "area_percent_of_strongest": 100, "kinetic_energy_and_motion": "O 99%; stretches B–O symmetrically"}, {"frequency_cm-1": 916, "symmetry": "B2", "area_percent_of_strongest": "<1", "kinetic_energy_and_motion": "O 99%; stretches B–O symmetrically"}, {"frequency_cm-1": 918, "symmetry": "B3", "area_percent_of_strongest": "<1", "kinetic_energy_and_motion": "O 100%; stretches B–O symmetrically"}, {"frequency_cm-1": 923, "symmetry": "A", "area_percent_of_strongest": 12, "kinetic_energy_and_motion": "O 99%; stretches B–O symmetrically"}, {"frequency_cm-1": 1189, "symmetry": "A", "area_percent_of_strongest": "<1", "kinetic_energy_and_motion": "B 74%, O 26%; stretches B–O antisymmetrically"}, {"frequency_cm-1": 1195, "symmetry": "B3", "area_percent_of_strongest": "<1", "kinetic_energy_and_motion": "B 74%, O 26%; stretches B–O antisymmetrically"}, {"frequency_cm-1": 1205, "symmetry": "B1", "area_percent_of_strongest": "<1", "kinetic_energy_and_motion": "B 73%, O 27%; stretches B–O antisymmetrically"}, {"frequency_cm-1": 1216, "symmetry": "A", "area_percent_of_strongest": 2, "kinetic_energy_and_motion": "B 74%, O 26%; stretches B–O antisymmetrically"}, {"frequency_cm-1": 1245, "symmetry": "B3", "area_percent_of_strongest": "<1", "kinetic_energy_and_motion": "B 73%, O 27%; stretches B–O antisymmetrically"}, {"frequency_cm-1": 1250, "symmetry": "B2", "area_percent_of_strongest": "<1", "kinetic_energy_and_motion": "B 72%, O 27%; stretches B–O antisymmetrically"}, {"frequency_cm-1": 1261, "symmetry": "B1", "area_percent_of_strongest": "<1", "kinetic_energy_and_motion": "B 75%, O 25%; stretches B–O antisymmetrically"}, {"frequency_cm-1": 1271, "symmetry": "B1", "area_percent_of_strongest": "<1", "kinetic_energy_and_motion": "B 75%, O 25%; stretches B–O antisymmetrically"}, {"frequency_cm-1": 1274, "symmetry": "B2", "area_percent_of_strongest": "<1", "kinetic_energy_and_motion": "B 75%, O 25%; stretches B–O antisymmetrically"}, {"frequency_cm-1": 1278, "symmetry": "B3", "area_percent_of_strongest": "<1", "kinetic_energy_and_motion": "B 75%, O 25%; stretches B–O antisymmetrically"}, {"frequency_cm-1": 1293, "symmetry": "A", "area_percent_of_strongest": 7, "kinetic_energy_and_motion": "B 74%, O 26%; stretches B–O antisymmetrically"}, {"frequency_cm-1": 1304, "symmetry": "B2", "area_percent_of_strongest": "<1", "kinetic_energy_and_motion": "B 74%, O 26%; stretches B–O antisymmetrically"}], "optical_modes_by_where_symmetry_allows_them": {"Raman": "24A", "Raman and infrared": "29B1 + 26B2 + 26B3"}, "mean_electronic_permittivity": 3.0}, "ground_state": {"method": "r²SCAN", "program": "dft", "energy_above_hull_meV_per_atom": 10, "magnetic_order": "none"}, "notes_on_the_results": {"notes": ["In the vibration at 915 cm⁻¹, with the largest move of an atom taken as 0.1 Å, the first-order changes of length include +0.05 to +0.12 Å for B–O (1.37 to 1.40 Å long, and changing most at 1.40) and −0.09 to +0.01 Å for Sr–O (2.38 to 2.84 Å long, and changing most at 2.60).", "For the three strongest lines, the sites with at least 15% of the kinetic energy are: O4 (32%), O3 (28%) and O2 (27%) in the A line at 915 cm⁻¹; O2 (71%) in the A line at 314 cm⁻¹; Sr2 (28%) and Sr3 (26%) in the B3 line at 82 cm⁻¹. An element's sites are numbered in the structure's order.", "Polar modes are given at their transverse frequencies, with only the Raman area that is scattered within about 15 cm⁻¹ of those. Their longitudinal and oblique waves scatter at other frequencies, up to 1354 cm⁻¹, and are left out of the lines, the total and the shares."]}, "run_times": {"this_property": ["r²SCAN DFPT Γ-point phonons, permittivity and Born charges with their ground state (36 atoms, 3×3×3 k-mesh, further k-points of its own for the field's response): 2.6 min on 16 vCPUs (AMD EPYC).", "r²SCAN DFPT Raman tensors and χ⁽²⁾ with their ground state (36 atoms, 2×2×2 k-mesh, 36-point k-mesh for the density and further k-points of its own for the field's response): 2.6 min on 16 vCPUs (AMD EPYC).", "Together these used 83 vCPU-minutes."]}}